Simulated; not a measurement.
{"formula": "Ba2CdUO6", "space_group": "Fm-3m", "property": "infrared spectrum", "method": {"name": "r²SCAN, from the harmonic vibrations at Γ and the Born charges", "program": "dft", "known_error": "In our tests of r²SCAN on 200 measured infrared and Raman lines of 41 crystals, half of the frequencies were within 1.6% and nine in ten within 7%, soft ones worst, but no intensity was compared with a measurement."}, "notes": ["By symmetry, the optical modes are A1g + Eg + 2T2g, seen in Raman spectra alone; 4T1u, seen in infrared spectra alone; and T1g + T2u, seen in neither.", "Only a few kinds of bond are examined in naming a mode's motion, so it may also stretch others.", "The lines are at their harmonic, transverse frequencies, and a negative one is imaginary. Stability away from Γ wasn't calculated. Intensities are areas, averaged over directions and for a mole of the formula as it's written. A relative one has the largest as 100, and is null where symmetry forbids the line. Only the main shares of the kinetic energy are given.", "In our test on UO₂F₂, two programs' U–O stretches differed by 5 to 7%.", "The values leave out spin–orbit coupling.", "The remaining notes are on the crystal's structure and ground state.", "A real form can lie above another if it is made at high pressure or temperature. DFT can also misrank two forms, as r²SCAN puts rutile above anatase, and hcp Co above bcc.", "Where empty 5f levels set the gap, that in r²SCAN can be far narrower than a hybrid functional's, and we haven't tested it against measurement.", "With spin–orbit coupling a gap in r²SCAN is usually too narrow, so it needn't be nearer the real one than the gap without."], "caution": "Some of these results are doubtful; see the notes after them.", "structure": {"cell": {"a": 8.651}, "sites": [["Ba", "8c", 0.25, 0.25, 0.25], ["Cd", "4a", 0, 0, 0], ["U", "4b", 0.5, 0.5, 0.5], ["O", "24e", 0.2606, 0, 0]], "relaxed_in": "r²SCAN", "starting_structure": "a calculated one from the Materials Project"}, "values": {"infrared_active_lines": 4, "strongest_line_cm-1": null, "as_calculated_for_the_unstable_structure": {"strongest_line_cm-1": 580, "its_intensity_km_per_mol": 5035, "total_intensity_km_per_mol": 7839, "highest_polar_longitudinal_frequency_cm-1": 691, "lines": [{"frequency_cm-1": -134, "symmetry": "T1g", "relative_intensity": null, "raman_active": false, "kinetic_energy": "O 100%"}, {"frequency_cm-1": 61, "symmetry": "T1u", "relative_intensity": 21, "raman_active": false, "kinetic_energy": "Ba 59%, O 21%, U 17%"}, {"frequency_cm-1": 70, "symmetry": "T2g", "relative_intensity": null, "raman_active": true, "kinetic_energy": "Ba 97%"}, {"frequency_cm-1": 169, "symmetry": "T1u", "relative_intensity": 13, "raman_active": false, "kinetic_energy": "Cd 78%"}, {"frequency_cm-1": 175, "symmetry": "T2u", "relative_intensity": null, "raman_active": false, "kinetic_energy": "O 100%"}, {"frequency_cm-1": 249, "symmetry": "T1u", "relative_intensity": 22, "raman_active": false, "kinetic_energy": "O 59%, U 37%"}, {"frequency_cm-1": 304, "symmetry": "T2g", "relative_intensity": null, "raman_active": true, "kinetic_energy": "O 97%"}, {"frequency_cm-1": 408, "symmetry": "Eg", "relative_intensity": null, "raman_active": true, "kinetic_energy": "O 100%", "motion": "stretches U–O"}, {"frequency_cm-1": 580, "symmetry": "T1u", "relative_intensity": 100, "raman_active": false, "kinetic_energy": "O 93%", "motion": "stretches U–O"}, {"frequency_cm-1": 765, "symmetry": "A1g", "relative_intensity": null, "raman_active": true, "kinetic_energy": "O 100%", "motion": "stretches U–O"}]}}, "ground_state": {"method": "r²SCAN", "program": "dft", "energy_above_hull_meV_per_atom": 20, "magnetic_order": "none"}, "notes_on_the_results": {"notes": ["No line or strength counts as a value, since the structure is unstable.", "The Born charges, as means over directions and each element's atoms, are 2.74 for Ba, 2.92 for Cd, 5.35 for U and −2.29 for O. A line's dipole needn't follow from the mean Born charges, since their principal values run from −3.76 to −1.56 for O. A flat surface's strongest phonon polariton, at which the permittivity is −1, lies at 670 cm⁻¹.", "An imaginary frequency means that in r²SCAN the crystal would distort along that vibration. Moving the atoms along the vibration at 134i cm⁻¹ would lower the space group to I4/m, R-3 or C2/m, or further, depending on how its components are combined.", "The remaining notes are on the crystal's structure and ground state.", "The crystal lies 20 meV per atom above another structure of this formula, one from OQMD in space group C2/m."]}, "run_times": {"this_property": ["r²SCAN DFPT Γ-point phonons, permittivity and Born charges with their ground state (10 atoms, 5×5×5 k-mesh, 6×6×6 k-mesh for the field's response in a reduced basis, 10×10×10 k-mesh for the sum of the electric susceptibility): 1.9 min on 16 vCPUs (AMD EPYC)."]}}